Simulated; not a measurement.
{"formula": "Cs3PbCe3Te8", "space_group": "R-3m", "property": "relaxed structure and formation energy", "method": {"name": "r²SCAN+rVV10", "program": "dft", "known_error": "On compounds with a large volume per atom in our tests, it missed measured formation enthalpies by 0.06 eV per atom and volumes by 1.7% on average. Its competing phases and elements may have used any of our builds. Put on one zero, their energies agreed within 0.13 meV per atom in nine of ten, but about one magnetic run in fifty ended in another state."}, "notes": ["A learned potential took the relaxation's first steps, and DFT finished it. No distortion of lower symmetry was looked for, except any that an order of spins or orbitals brings, so the crystal may be unstable against one.", "The hull is built from a list of measured and predicted phases of these elements, in the same method. Most of those were relaxed by a learned potential and then loosely by DFT, which in a few left the potential's cell as it was.", "Without spin–orbit coupling, which lowers free atoms of Tl, Pb, Bi and Po, the cohesive energy is too high.", "The states at the Fermi level are averaged over about 0.1 eV.", "A label such as Te1 counts that element's sites, in the structure's order.", "The formation energy is relative to bcc Cs, fcc Pb, fcc Ce and trigonal Te.", "Our list of phases has no other structure of this formula, so none was compared.", "r²SCAN leaves the 4f electron of trivalent Ce at the Fermi level, which can make an insulator a metal. A partly filled 4f shell has several states in r²SCAN, and a calculation can end in one that is up to 0.1 eV per atom above the lowest.", "r²SCAN+rVV10 can give a metal moments that are too large, or that the real one lacks, and can choose the wrong order.", "The moment on Ce is the spin alone, without the orbital moment, which opposes the spin and is usually larger."], "structure": {"cell": {"a": 9.16, "c": 26.601}, "sites": [["Cs", "9d", 0.5, 0, 0.5], ["Pb", "3a", 0, 0, 0], ["Ce", "9e", 0.5, 0, 0], ["Te", "6c", 0, 0, 0.2687], ["Te", "18h", 0.1587, 0.8413, 0.602]], "relaxed_in": "r²SCAN+rVV10", "before_relaxation": {"source": "a calculated one from the Alexandria database", "space_group": "R-3m", "cell": {"a": 9.274, "c": 26.821}, "sites": [["Cs", "9d", 0.5, 0, 0.5], ["Pb", "3a", 0, 0, 0], ["Ce", "9e", 0.5, 0, 0], ["Te", "6c", 0, 0, 0.2695], ["Te", "18h", 0.1579, 0.8421, 0.6031]]}}, "values": {"formation_energy_eV_per_atom": -1.336, "energy_above_hull_meV_per_atom": 80, "cohesive_energy_eV_per_atom": 3.9, "band_gap_eV": 0.0, "states_at_fermi_level_per_eV_per_atom": 0.77, "unenhanced_sommerfeld_coefficient_mJ_per_K2_per_mol_of_atoms": 1.82, "density_g_per_cm3": 5.28, "volume_Å3_per_atom": 42.95, "magnetic_order": "ferromagnetic", "kind_of_order_is_decided_in_this_method": true, "net_moment_μB_per_formula_unit": 1.0, "dimensions_of_bonding": 3, "is_polar": false, "nearest_neighbours_Å": {"Ce–Te": 3.1, "Pb–Te": 3.26, "Cs–Te": 3.79}, "neighbours": {"Cs": "6 Te (2 at 3.79 and 4 at 3.83 Å)", "Pb": "6 Te at 3.26 Å [PbTe₆ octahedron, angles 85 to 95°]", "Ce": "6 Te (4 at 3.10 and 2 at 3.15 Å) [CeTe₆ octahedron, angles 86 to 94°]", "Te1": "3 Ce at 3.15 Å and 3 Cs at 3.79 Å", "Te2": "2 Ce at 3.10 Å, 1 Pb at 3.26 Å and 2 Cs at 3.83 Å"}, "lowest_mixture_of_other_formulas": [{"formula": "CsCeTe2", "space_group": "R-3m", "share_of_atoms": 0.693, "formation_energy_eV_per_atom": -1.679, "structure_is_by_analogy": true}, {"formula": "PbTe", "space_group": "Fm-3m", "share_of_atoms": 0.133, "formation_energy_eV_per_atom": -0.489, "structure_is_from": "the Materials Project"}, {"formula": "CeTe3", "space_group": "Cmcm", "share_of_atoms": 0.107, "formation_energy_eV_per_atom": -1.173, "structure_is_from": "the Materials Project"}, {"formula": "Cs2Te3", "space_group": "Cmc2_1", "share_of_atoms": 0.067, "formation_energy_eV_per_atom": -0.924, "structure_is_from": "the Materials Project"}], "energy_above_that_mixture_meV_per_atom": 80}, "notes_on_the_results": {"notes": ["Through its 6 Te, Pb shares edges with 6 Ce. Through its 6 Te, Ce shares edges with 2 Pb and 4 Ce. That count leaves out Cs.", "In its magnetic order, a distortion shifts atoms by up to 0.03 Å, which is averaged out in the structure that is given. Before that averaging, 2/3 of Ce has 6 Te (2 at 3.11, 2 at 3.13 and 2 at 3.16 Å) and 1/3 has 6 Te (4 at 3.07 and 2 at 3.14 Å).", "Any gap is under 0.05 eV. Its Fermi level lies less than 0.1 eV below a gap of about 0.3 eV, with 1 hole between them for every 15 atoms.", "Its bands and formation energy have no values with spin–orbit coupling, since the further runs for that didn't find the crystal's magnetic state again. Those runs have no gap, with the coupling or without it."]}, "run_times": {"relaxation_and_ground_state": ["The learned potential PET-MAD, first guess at the structure, which DFT may not use (15 atoms): 13 s on 4 vCPUs (AMD EPYC).", "r²SCAN+rVV10 single point (15 atoms, 16 k-points, spin-polarised): 6.0 min on 4 vCPUs (Intel Xeon).", "r²SCAN+rVV10 single point (15 atoms, 4×4×4 k-mesh, spin-polarised, light settings): 2.2 min on 16 vCPUs (Intel Xeon).", "r²SCAN+rVV10 relaxation, 3 runs (spin-polarised): from 42 s (15 atoms, 196 k-points, 2 steps) to 1.9 min (30 atoms, 100 k-points, 2 steps) on 16 vCPUs (Intel Xeon), summing to 3.4 min.", "r²SCAN+rVV10 single point (15 atoms, 4×4×4 k-mesh, light settings): 21 s on 4 vCPUs (Intel Xeon).", "r²SCAN+rVV10 single point, 2 runs (spin-polarised, light settings): 13 s (15 atoms, 4×4×4 k-mesh) and 25 s (30 atoms, 32 k-points) on 16 vCPUs (Intel Xeon).", "r²SCAN+rVV10 relaxation, 2 runs (15 atoms, spin-polarised): 12 min (144 k-points, 2 steps) and 13 min (4×4×4 k-mesh, 6 steps) on 16 vCPUs (Intel Xeon).", "r²SCAN+rVV10 single point with band energies, 2 runs (15 atoms, 144 k-points, bands at 134 k-points, spin-polarised): 2.7 to 3.6 min each on 16 vCPUs (Intel Xeon).", "r²SCAN+rVV10 single point with band energies, 2 runs (15 atoms, 144 k-points, spin-polarised): 15 min (bands at 50 k-points) and 17 min (bands at 134 k-points) on 32 vCPUs (Intel Xeon).", "r²SCAN+rVV10 single point with density of states (15 atoms, 36 k-points, 288-point k-mesh for the density of states, spin-polarised): 3.8 min on 16 vCPUs (Intel Xeon).", "r²SCAN+rVV10+SOC single point with density of states (15 atoms, 36 k-points, 288-point k-mesh for the density of states): 39 min on 16 vCPUs (Intel Xeon).", "Together these used 39 vCPU-hours."]}}